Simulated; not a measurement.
{"formula": "La4CoBr5", "space_group": "C2/m", "property": "magnetic ground state among collinear orders", "method": {"name": "r²SCAN+rVV10", "program": "dft", "known_error": "On insulators without a U in our tests, it told rightly whether a magnet has a net moment or is an antiferromagnet in 124 of 135, missed measured ordered moments by 0.4 μB on average, and gave an order to 9 of 22 that really have none. Its competing phases and elements may have used any of our builds. Put on one zero, their energies agreed within 0.13 meV per atom in nine of ten, but about one magnetic run in fifty ended in another state."}, "caution": "Some of these results are doubtful; see the notes after them.", "structure": {"cell": {"a": 17.97, "b": 4.496, "c": 8.737, "beta": 109.34}, "sites": [["La", "4i", 0.1404, 0, 0.066], ["La", "4i", 0.5146, 0, 0.2424], ["Co", "2a", 0, 0, 0], ["Br", "2c", 0, 0, 0.5], ["Br", "4i", 0.3357, 0, 0.1642], ["Br", "4i", 0.3108, 0, 0.6757]], "relaxed_in": "r²SCAN+rVV10", "starting_structure": "a calculated one from the Open Quantum Materials Database"}, "values": {"magnetic_order": "none", "kind_of_order_is_decided_in_this_method": true, "net_moment_μB_per_formula_unit": 0.0}, "ground_state": {"method": "r²SCAN+rVV10", "program": "dft", "energy_above_hull_meV_per_atom": 15}, "notes_on_the_results": {"notes": ["The crystal's relaxation moved far from the starting structure.", "No lower state came from starting with parallel or opposed spins.", "In r²SCAN+rVV10, a gap as narrow as this crystal's is often half the real one, or less."]}}